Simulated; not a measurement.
{"formula": "C6H12N2S4", "space_group": "C2/m", "property": "orbital make-up of the electronic states", "method": {"name": "r²SCAN+rVV10, with Löwdin's projections of the states", "program": "our DFT code", "known_error": "In our tests on 61 crystals, our DFT code and VASP agreed within 0.05 eV on a centre and 1 point on a share nine times in ten, but another choice of orbitals often changes a share by 10 to 60% of itself, and typically moves a centre by 0.1 eV, or by 0.3 for an early metal's d and 0.7 for a metal's p."}, "notes": ["Our DFT code projects the states on free atoms' orbitals, made orthogonal by Löwdin's method, and our own script averages over energy, so counts and shares are approximate.", "A shell's centre is the mean energy of the middle 80% of its filled states, over all its element's atoms, and its marks are the means around their 10% and 90% points. Its count includes its share of the bonds, so a formally empty shell has one too.", "What a shell has below the lowest energy that is counted, as in the 2s bands of N, O and F, is left out, so its count can be short.", "Energies are from the valence-band top, and states are counted down to −12 eV. A shell may have gaps between its marks, so its centre is a mean and needn't be a level. Weight in a distant band can pull a mark far out, and the centre too.", "The shares of the highest filled and the lowest empty state are means over any states that are degenerate with them. Those within 0.3 eV can differ, since a flatter band nearby can outweigh that state.", "The rest of the states lies in shells that aren't named, such as most elements' outer s, or in no orbital, as between the atoms.", "The remaining notes are on the crystal's structure and ground state.", "In a crystal of molecules, the gap in r²SCAN+rVV10 was typically 35 to 45% narrower than by G₀W₀ in our tests."], "structure": {"cell": {"a": 10.431, "b": 6.857, "c": 8.105, "beta": 116.65}, "sites": [["C", "4i", 0.1355, 0, 0.4192], ["C", "4i", 0.2587, 0, 0.922], ["C", "4i", 0.3456, 0, 0.3021], ["H", "4i", 0.0195, 0, 0.3687], ["H", "4i", 0.3008, 0, 0.8209], ["H", "8j", 0.1808, 0.131, 0.5005], ["H", "8j", 0.1939, 0.1304, 0.9036], ["N", "4i", 0.4276, 0, 0.4781], ["S", "4i", 0.1597, 0, 0.2131], ["S", "4i", 0.4171, 0, 0.142]], "relaxed_in": "r²SCAN+rVV10", "starting_structure": "a measured one from the Crystallography Open Database"}, "values": {"filled_shells": {"C 2p": {"electrons_per_atom": 2.9, "centre_eV": -5.78, "lower_mark_eV": -7.7, "upper_mark_eV": -3.6}, "H 1s": {"electrons_per_atom": 0.6, "centre_eV": -5.84, "lower_mark_eV": -7.6, "upper_mark_eV": -3.2}, "N 2p": {"electrons_per_atom": 3.3, "centre_eV": -4.24, "lower_mark_eV": -9.1, "upper_mark_eV": -0.6}, "S 3p": {"electrons_per_atom": 3.8, "centre_eV": -3.37, "lower_mark_eV": -7.3, "upper_mark_eV": -0.8}}, "shares_within_0.3_eV_of_the_valence_band_top_percent": {"S 3p": 53, "N 2p": 33, "C 2p": 10, "H 1s": 3, "the rest": 1}, "shares_within_0.3_eV_of_the_conduction_band_bottom_percent": {"C 2p": 50, "S 3p": 20, "N 2p": 17, "H 1s": 1, "the rest": 11}, "shares_of_the_highest_filled_state_percent": {"S 3p": 56, "N 2p": 32, "C 2p": 8, "H 1s": 3, "the rest": 1}, "shares_of_the_lowest_empty_state_percent": {"C 2p": 50, "S 3p": 19, "N 2p": 17, "H 1s": 1, "the rest": 13}}, "ground_state": {"method": "r²SCAN+rVV10", "program": "our DFT code", "energy_above_hull_meV_per_atom": 213, "magnetic_order": "none"}, "notes_on_the_results": {"notes": ["The remaining notes are on the crystal's structure and ground state.", "Its volume ends 8% smaller than in the measured structure from which it began. The calculation leaves out thermal and zero-point expansion."]}, "run_times": {"this_property": ["Our DFT code, r²SCAN+rVV10 single point with density of states (24 atoms, 100 k-points, 800-point k-mesh for the density of states): 30 s on 16 vCPUs (AMD EPYC)."]}}